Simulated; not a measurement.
{"formula": "AgCuAl2O4", "space_group": "P-6m2", "property": "point defect", "of": {"defect": "Cu on Al's site"}, "method": {"name": "r²SCAN supercell at one k-point, searched from several starting structures in PBEsol, relaxed in VASP, given its energies by single points in our DFT code, corrected for its size, and set against HSE06's band edges", "program": "VASP 6.6.1 for the supercells' structures, with our DFT code for their energies, our DFT code for the band edges and the permittivity, our DFT code for the search for higher spins, and pydefect 0.10.1 for the correction", "known_error": "This sort of defect wasn't checked systematically, but donors' levels deeper than 0.1 eV were 0.4 eV from measured ones on average, and anion vacancies' 0.6 eV; formation energies were 0.5 eV off for Schottky and Frenkel pairs, nearly all in halides, and a like calculation of neutral oxygen vacancies was 0.8 eV off. All those tests but the oxygen vacancies' had VASP's energies for the supercells, and not our DFT code's. For those energies the cells weren't relaxed again in our DFT code, which would usually change the energies only slightly."}, "notes": ["Charges from 0 to −4 were calculated, in a supercell of 96 atoms whose images lie 9.9 Å apart. There, at one mean-value k-point, away from Γ, VASP relaxed 14 defect structures with PBEsol, and then, with r²SCAN, the best at each charge that the defect held. A relaxation stops, often at its first step in the second functional, once it is predicted to gain under 4 meV more in the first or 8 meV in the second, and that gain is counted. One that runs out of steps may have up to 50 meV left. The size correction (after Kumagai and Oba) uses a static permittivity of 7.4 to 10.7 by axis.", "The remaining notes are on the crystal's structure and ground state.", "r²SCAN binds monovalent Cu in oxides too weakly against divalent Cu and the metal, by about 0.1 eV for each Cu atom in our test against measurement. So it makes Cu₂O unstable against CuO and Cu, though the real one is stable.", "r²SCAN puts Cu's and Ag's filled d levels too high, so such a compound's gap is typically 0.8 to 1.5 eV too narrow, and can close."], "caution": "Some of these results are doubtful; see the notes after them.", "structure": {"cell": {"a": 2.864, "c": 11.775}, "sites": [["Ag", "1a", 0, 0, 0], ["Cu", "1d", "1/3", "2/3", 0.5], ["Al", "2i", "2/3", "1/3", 0.2606], ["O", "2g", 0, 0, 0.1794], ["O", "2h", "1/3", "2/3", 0.3421]], "relaxed_in": "r²SCAN", "starting_structure": "a calculated one from the Open Quantum Materials Database"}, "values": {"host_band_gap_eV": 2.34, "stable_charges": null, "transition_levels": [{"charges": "0/-1", "above_valence_band_eV": null, "below_conduction_band_eV": null}], "formation_energy_with_fermi_level_at_valence_band_top_eV": {"0": null, "-1": 1.64, "-2": 4.33}, "formation_energy_with_fermi_level_in_mid_gap_eV": null, "growth_for_these_energies": {"favours_the_defect": "most", "chemical_potentials_from_elements_at_0_K_eV": {"Cu": -0.44, "Al": -6.62}, "in_equilibrium_with": ["the phases into which the crystal would decompose, in its place", "elemental Ag", "O₂ gas at 1000 K and 1 bar", "solid CuO from the Materials Project"]}, "opposite_growth": {"chemical_potentials_from_elements_at_0_K_eV": {"Cu": -0.22, "Al": -6.28}, "in_equilibrium_with": ["the phases into which the crystal would decompose, in its place", "elemental Ag", "solid Al₂O₃ from the Materials Project", "solid CuAlO₂ from the Materials Project"], "adds_to_formation_energy_eV": 0.11}, "unpaired_electrons": {"0": 2, "-1": 1}}, "ground_state": {"method": "r²SCAN", "program": "our DFT code", "energy_above_hull_meV_per_atom": 27, "magnetic_order": "none"}, "notes_on_the_results": {"notes": ["Aligned by the mean electrostatic potential, HSE06's valence-band top lies 0.83 eV below r²SCAN's, and its conduction-band bottom 0.20 eV above r²SCAN's, whose gap is 1.31 eV with the supercell's settings. Unless it is said below, a deep level stays put while those edges move, so its depth changes by that edge's shift.", "The formation energies and levels are from single points in our DFT code with r²SCAN, at the same k-point, on the structures that VASP relaxed: the perfect cell's and the defect's at charges of 0, −1 and −2. The elements' energies are our DFT code's too, as the chemical potentials are. The structures, the spins, the orbitals that decide which states count and the relaxation that follows a capture are VASP's. So are r²SCAN's own gap and band edges above.", "At a charge of −1, with one unpaired electron and 65% of the atoms' spin on one Cu, it has 6 O at 1.99 to 2.16 Å, where Al had 6 O at 1.91 Å. At a charge of 0, with two unpaired electrons and 42% of the atoms' spin on one Cu, it has 6 O at 2.00 Å, where Al had 6 O at 1.91 Å.", "These energies put the crystal 27 meV per atom above its competing phases of other formulas, which is within the functional's error, so it is taken as level with them, which narrows the chemical potentials' range or fixes them.", "Where a closed shell's last filled and first empty orbitals lay close in energy and were at least partly localised, our DFT code relaxed it in r²SCAN both without spin and as a triplet. For the charge of −2, where they lay 0.19 eV apart, the triplet puts an electron into the conduction band, and so isn't counted as a state of the defect; its total energy is 0.06 eV higher than the closed shell's. With the true, wider gap the defect might hold such a triplet, so the spin at −2 is unsure in r²SCAN. No state with opposed spins and no net moment was sought.", "The following capture's numbers are only for information, and aren't settled, since the energy of one of its two charges isn't. At a charge of −1 the defect can capture a hole from the valence-band top, which frees 1.27 eV. The energy that the atoms then give to phonons is uncertain, since before they move the captured carrier may lie partly in a band, so it isn't given, and nor is what follows from it. Any error in HSE06's gap passes into these energies.", "Where Cu has a partly filled d or f shell, its levels are less sure, since r²SCAN misplaces such a shell. No run was made at a positive charge, since the search stops where PBEsol shows no level of the defect's own for more holes, so such a state isn't ruled out.", "This method gives each carrier all of its band edge's move from r²SCAN to HSE06, or none of it, though a carrier may really take a part. Carriers that several atoms near the defect share are given none, which may leave the calculated state too low at a charge of 0. So the energy at a charge of 0 turns on that, and isn't settled. That leaves the list of stable charges and the level (0/−1) unsettled.", "These numbers aren't settled, and are only for information. The charges that came out stable are 0 and −1. With the Fermi level at the valence-band top, the formation energy came out at 0.36 eV at a charge of 0. Counted from the valence-band top, the runs put the level (0/−1) at 1.27 eV. In mid-gap the formation energy came out at 0.36 eV.", "O₂ is taken as no richer than at 1000 K and 1 bar, and all else is at 0 K. With the Fermi level less than 0.70 eV below the conduction-band bottom its energy is below zero, so it would form until it had pushed the Fermi level back.", "Each charge's spin was chosen in PBEsol, unless a triplet was run as above, and at a k-point that splits degenerate levels, so a higher one may be the true one. Only the nearest neighbours are listed, so longer bonds may be left out."]}, "run_times": {"this_property": ["Our DFT code, r²SCAN single point, 5 runs: from 7 s (8 atoms, 128 k-points) to 2.6 min (96 atoms, 1 k-point) on 4 vCPUs, summing to 8.9 min.", "Our DFT code, HSE06 single point with band energies (8 atoms, 300 k-points, bands at 4 k-points): 55 s on 16 vCPUs (AMD EPYC).", "Our DFT code, r²SCAN single point with band energies (8 atoms, 300 k-points, bands at 4 k-points): 6 s on 4 vCPUs (AMD EPYC).", "Our DFT code, r²SCAN DFPT Γ-point phonons, permittivity and Born charges with their ground state (8 atoms, 300 k-points, further k-points of its own for the field's response): 18 s on 16 vCPUs (AMD EPYC).", "pydefect, finite-size charge corrections, 14 runs: 2 to 4 s each on 4 vCPUs (AMD EPYC), summing to 37 s.", "Our DFT code, r²SCAN relaxation of a supercell's atoms, to compare its spins, 2 runs (96 atoms, 1 k-point): 2.5 min (2 steps) and 9.4 min (spin-polarised, 4 steps) on 4 vCPUs (Intel Xeon).", "Its runs, timed or not, include those on the perfect crystal, and any on an element, but not those behind its hull of competing phases."]}}